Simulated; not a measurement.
{"formula": "Ir2InAl", "space_group": "P4/mmm", "property": "plasma frequency and Fermi velocity", "method": {"name": "r²SCAN", "program": "The DFT code and BoltzTraP2 26.3.1", "known_error": "In our tests on 28 metals, its plasma frequencies missed the measured ones by 13% in the median and were mostly too high, most of all in the magnets Fe and FeSn, at 1.7 and 2.6 times the measured."}, "notes": ["BoltzTraP2 interpolated the bands from 312 irreducible k-points. The sums over the Fermi surface are at 300 K, without spin–orbit coupling. The plasma frequency is Drude's, unscreened. All electrons are taken to have one mean free path λ, which isn't calculated. Correlations that make electrons heavier are left out."], "structure": {"cell": {"a": 2.987, "c": 6.772}, "sites": [["Ir", "2g", 0, 0, 0.279], ["In", "1c", 0.5, 0.5, 0], ["Al", "1d", 0.5, 0.5, 0.5]], "relaxed_in": "r²SCAN", "starting_structure": "a calculated one from the Alexandria database"}, "values": {"plasma_frequency_eV": 6.03, "rms_fermi_velocity_1e5_m_per_s": 8.14, "resistivity_times_mean_free_path_1e-16_ohm_m2": 11.9, "lowest_plasma_frequency_eV": 5.74, "highest_plasma_frequency_eV": 6.58, "resistivity_times_mean_free_path_along_best_axis_1e-16_ohm_m2": 8.34, "resistivity_times_mean_free_path_along_worst_axis_1e-16_ohm_m2": 15.2}, "ground_state": {"method": "r²SCAN", "program": "dft", "energy_above_hull_meV_per_atom": 42, "magnetic_order": "none"}, "notes_on_the_results": {"notes": ["The plasma frequency is 5.74 eV in the ab plane and 6.58 along c, with a root mean square of 6.03. On their own k-mesh, these sums have 0.32 states per eV and atom at the Fermi level.", "The resistivity times λ is 15.2 × 10⁻¹⁶ Ω m² in the ab plane and 8.34 along c, with a harmonic mean of 11.9."]}, "run_times": {"this_property": ["r²SCAN single point with band energies, 3 runs (4 atoms, 648 k-points): from 9 s (bands at 126 k-points) to 9 s (bands at 320 k-points) on 4 vCPUs (AMD EPYC), summing to 27 s.", "BoltzTraP2, band interpolation and Boltzmann transport, 2 runs (4 atoms, 5 bands): 10 s (126 irreducible k-points) and 10 s (312 irreducible k-points) on 4 vCPUs (AMD EPYC).", "Together these used 3.1 vCPU-minutes."]}}